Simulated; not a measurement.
{"formula": "CaZrGeO5", "space_group": "P-1", "property": "dielectric response", "method": {"name": "r²SCAN perturbation theory, at 0 K", "program": "dft", "known_error": "In our tests against measurements, in r²SCAN, electronic permittivities under 5, in transition metals' compounds, were typically 10% off (4 crystals), and static ones under 20 were 4% off (85, mostly measured at room temperature)."}, "notes": ["The indices and the reflectance, at normal incidence, hold well below the gap and above the vibrations, and the polarisability is by Clausius and Mossotti's relation. A single permittivity is a mean over directions, and the single index and the reflectance follow from the mean electronic permittivity. The principal indices are listed lowest first, and the birefringence is their spread.", "Tensors have x along a and y in the plane of a and b, and a Born tensor is that of the atom at its site's listed position, with a row for each direction of the field. An element's sites are numbered in the structure's order.", "The listed frequencies are harmonic, at Γ and transverse, with each degenerate set given once. Stability away from Γ wasn't calculated.", "The remaining notes are on the crystal's structure and ground state.", "The gap in r²SCAN is typically 20 to 30% too narrow, by our tests."], "values": {"static_permittivity": 16.0, "electronic_permittivity": 3.64, "ionic_permittivity": 12.3, "refractive_index": 1.91, "principal_refractive_indices": [1.861, 1.905, 1.955], "birefringence": 0.094, "reflectance_below_the_gap": 0.097, "electronic_polarisability_Å3_per_formula_unit": 11.9, "static_permittivity_tensor": [[14.2, 1.6, -1.2], [1.6, 14.4, -1.3], [-1.2, -1.3, 19.3]], "electronic_permittivity_tensor": [[3.55, -0.09, 0.01], [-0.09, 3.58, -0.08], [0.01, -0.08, 3.79]], "born_charges_e": [{"site": "Ca", "mean": 2.46, "tensor": [[2.7, -0.1, 0.12], [-0.08, 2.54, 0.07], [0.07, 0.06, 2.14]]}, {"site": "Zr1", "mean": 5.4, "tensor": [[5.19, 0.13, -0.35], [-0.06, 4.91, -0.76], [0.72, -0.48, 6.12]]}, {"site": "Zr2", "mean": 5.63, "tensor": [[4.79, -0.11, -0.37], [0.2, 5.3, -0.51], [-0.26, 0.28, 6.81]]}, {"site": "Ge", "mean": 3.44, "tensor": [[3.45, -0.28, 0.34], [-0.37, 3.55, 0.39], [-0.19, -0.14, 3.31]]}, {"site": "O1", "mean": -2.14, "tensor": [[-2.53, 0.35, 0.59], [0.18, -2.04, -0.27], [0.58, -0.3, -1.84]]}, {"site": "O2", "mean": -2.78, "tensor": [[-2.08, 0.18, 0.73], [0.16, -1.89, 1.07], [0.66, 1.03, -4.37]]}, {"site": "O3", "mean": -2.19, "tensor": [[-1.63, -0.01, -0.26], [-0.12, -3.05, -0.88], [-0.19, -0.9, -1.89]]}, {"site": "O4", "mean": -2.13, "tensor": [[-2.09, 0.44, -0.54], [0.66, -2.36, 0.56], [-0.6, 0.58, -1.95]]}, {"site": "O5", "mean": -2.18, "tensor": [[-2.81, -0.59, -0.62], [-0.5, -1.86, -0.32], [-0.56, -0.22, -1.86]]}], "infrared_active_frequencies_cm-1": [105, 126, 130, 153, 182, 190, 224, 227, 243, 258, 266, 270, 300, 337, 379, 389, 407, 440, 486, 497, 667, 728, 731, 808], "permittivity_that_each_adds": [0.82, 0.08, 0.07, 1.99, 1.34, 0.4, 0.53, 0.61, 0.97, 0.52, 0.9, 0.04, 0.43, 0.81, 0.84, 0.09, 0.05, 0.34, 0.6, 0.24, 0.26, 0.27, 0.14, 0.01], "other_optical_frequencies_cm-1": [102, 115, 147, 156, 192, 223, 250, 261, 281, 320, 339, 392, 424, 442, 467, 504, 678, 697, 755, 815, 858], "highest_polar_longitudinal_frequency_cm-1": 850}, "structure": {"cell": {"a": 5.579, "b": 5.79, "c": 7.469, "alpha": 104.42, "beta": 101.78, "gamma": 107.29}, "sites": [["Ca", "2i", 0.3462, 0.6811, 0.2052], ["Zr", "1a", 0, 0, 0], ["Zr", "1b", 0, 0, 0.5], ["Ge", "2i", 0.3148, 0.6747, 0.7508], ["O", "2i", 0.0734, 0.6627, 0.8728], ["O", "2i", 0.1028, 0.9303, 0.2509], ["O", "2i", 0.2829, 0.3748, 0.6045], ["O", "2i", 0.3112, 0.891, 0.6251], ["O", "2i", 0.3975, 0.2459, 0.0567]], "relaxed_in": "r²SCAN", "starting_structure": "a calculated one from the Materials Project"}, "ground_state": {"method": "r²SCAN", "program": "dft", "energy_above_hull_meV_per_atom": 10, "magnetic_order": "none"}, "notes_on_the_results": {"notes": ["Of the 12.3 that the ions add to the mean permittivity, 1.99 comes from the vibration at 153 cm⁻¹ (kinetic energy 43% Zr, 26% O and 25% Ge) and 1.34 from that at 182 cm⁻¹ (63% O, 21% Ca and 10% Zr). The lowest vibration that adds 0.1 or more is at 105 cm⁻¹ (66% Ca, 20% Zr and 13% O), and adds 0.82. The polar vibrations' mean frequency, weighted by what each adds and taken over inverse squares, is 201 cm⁻¹.", "The lowest optical vibration's kinetic energy is 44% O, 39% Ca and 17% Ge, and the highest one's 94% O.", "The structure's symmetry forbids piezoelectricity."]}, "run_times": {"this_property": ["r²SCAN DFPT Γ-point phonons, permittivity and Born charges with their ground state (16 atoms, 48 k-points, 48-point k-mesh for the density and further k-points of its own for the field's response): 41 s on 16 vCPUs (AMD EPYC)."]}}